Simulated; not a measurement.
{"formula": "B4C", "space_group": "Cm", "property": "the band gap in LAK, TASK, mTASK or HLE17, semilocal stand-ins for a hybrid", "method": {"name": "a meta-GGA made for gaps, starting from the crystal as relaxed in r²SCAN", "program": "VASP 6.6.1", "settings": {"functional": "mTASK"}, "run_in": "mTASK", "in_general": "Each meta-GGA is self-consistent on the ground state's structure and magnetic order, without spin–orbit coupling. In our tests against measured gaps, mean errors for s–p semiconductors and wide-gap insulators were: TASK +0.1 and −0.5 eV, mTASK +0.4 and +0.5, LAK −0.2 and −2.4, HLE17 −0.3 and −1.7, and r²SCAN −0.6 and −2.5. All were low for oxides with empty d shells, and TASK averaged −0.7 in oxides and fluorides. VASP gives the levels, and our own scripts find the band edges. Any check in GPAW calls Libxc through a wrapper of our own for LAK and HLE17, and makes some of its PAW files afresh.", "caveats": ["Real boron carbide has mostly B₁₁C icosahedra and C–B–C chains, and is rhombohedral because the C takes different places in different icosahedra. In this ordered monoclinic model it always takes the same."]}, "structure": {"cell": {"a": 8.753, "b": 5.594, "c": 5.045, "beta": 118.8}, "sites": [["B", "2a", 0, 0, 0], ["B", "2a", 0.1852, 0, 0.6568], ["B", "2a", 0.3834, 0, 0.6312], ["B", "2a", 0.6939, 0, 0.8083], ["B", "4b", 0.0249, 0.1625, 0.324], ["B", "4b", 0.1327, 0.2568, 0.1185], ["B", "4b", 0.2509, 0.2543, 0.5141], ["B", "4b", 0.3566, 0.161, 0.304], ["C", "2a", 0.1965, 0, 0.9944], ["C", "2a", 0.5729, 0, 0.9232], ["C", "2a", 0.8177, 0, 0.701]], "relaxed_in": "r²SCAN", "starting_structure": "a calculated one from the Materials Project"}, "values": {"band_gap_in_mTASK_in_eV": 3.65, "excess_of_the_least_direct_gap_over_the_band_gap_in_mTASK_in_eV": 0.31}, "notes_on_the_results": {"notes": ["Band gap in mTASK, by VASP, on the structure that r²SCAN gave: 3.65 eV, indirect, from the zone-boundary point k = (1, 0, 0) to the zone-boundary point k = (1, 0, −0.5). The least direct gap is 3.96 eV, at the zone-boundary point k = (1, 0, 0). Here k is in the reciprocal axes of the conventional cell.", "Band gap in r²SCAN itself, by our DFT code in the ground state: 3.22 eV, indirect, from the zone-boundary point k = (1, 0, 0) to the zone-boundary point k = (0, 0, 0.5)."]}, "run_times": {"this_calculation": ["VASP, mTASK ground state and band-edge search (15 atoms, 80 k-points): 77 s on 16 vCPUs (AMD EPYC)."]}}